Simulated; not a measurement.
{"formula": "NiRu4Ir7", "space_group": "P-1", "property": "Mössbauer parameters", "of": {"nucleus": "99Ru"}, "method": {"name": "r²SCAN", "program": "dft", "known_error": "In our tests its isomer shifts missed 11 measured ones by 0.06 mm/s on average, of a range of 1.9."}, "notes": ["The parameters are for atoms at rest. Velocities are for the γ ray of 89.4 keV. The coupling is eQVzz, for the excited level's tabulated quadrupole moment Q of +231 mb (Stone, IAEA, INDC(NDS)-0833, 2021). A site's number counts its element's sites in the structure's order.", "The hyperfine field rests on the calculated magnetic order, leaves out its orbital and dipolar parts, which can be as large, and isn't given as a value. In our tests on two oxides, with parallel spins, it was 0.9 and 2.9 times the measured one.", "The isomer shift is against Ru metal, from the density at the nucleus by a straight line that is fitted to the measured shifts of 11 sites. Four of those are complex ions, which we calculated in salts of our own choice. We haven't compared this nucleus's calculated couplings with measured ones.", "Spin–orbit coupling is left out, which can move the gradients at and beside Ir. In our tests it moved some heavy elements' by next to nothing, and Bi's in Bi₂Se₃ by over half.", "The gradients are those of the magnetic state, whose order, uneven filling of the orbitals or slight distortion can give a site a gradient or an asymmetry that the structure's symmetry forbids."], "caution": "The crystal's structure or ground state is in some doubt; see the notes after the results.", "values": {"sites": {"Ru1": {"isomer_shift_mm_per_s": -0.11, "quadrupole_coupling_mm_per_s": 0.11, "Vzz_1e21_V_per_m2": 1.42, "asymmetry": 0.17, "Vzz_axis": "along c", "contact_hyperfine_field_T": null}, "Ru2": {"isomer_shift_mm_per_s": -0.11, "quadrupole_coupling_mm_per_s": 0.09, "Vzz_1e21_V_per_m2": 1.17, "asymmetry": 0.55, "Vzz_axis": "at 87° to its shortest bond (to Ir)", "contact_hyperfine_field_T": null}}, "mean_isomer_shift_mm_per_s": -0.11}, "structure": {"cell": {"a": 4.649, "b": 5.372, "c": 7.116, "alpha": 100.92, "beta": 109.04, "gamma": 90.04}, "sites": [["Ni", "1a", 0, 0, 0], ["Ru", "2i", 0.0007, 0.8336, 0.3365], ["Ru", "2i", 0.4995, 0.5834, 0.3333], ["Ir", "1c", 0, 0.5, 0], ["Ir", "2i", 0.0027, 0.3336, 0.3384], ["Ir", "2i", 0.497, 0.2493, 0.9992], ["Ir", "2i", 0.5, 0.9177, 0.6662]], "relaxed_in": "r²SCAN", "starting_structure": "a calculated one from the Alexandria database"}, "ground_state": {"method": "r²SCAN", "program": "dft", "energy_above_hull_meV_per_atom": 35, "magnetic_order": "antiferromagnetic", "kind_of_order_is_decided_in_this_method": false}, "notes_on_the_results": {"notes": ["At Ru1, a coarser mesh of k-points changes the quadrupole coupling by 0.01 mm/s.", "At Ru1 the calculation gives a contact hyperfine field of size 0.4 T.", "At Ru2, a coarser mesh of k-points changes the quadrupole coupling by 0.01 mm/s.", "At Ru2 the calculation gives a contact hyperfine field of size 0.1 T.", "By Löwdin's projections, Ru1's d orbitals hold 7.22 electrons, and dxy + dx²−y² − (dxz + dyz)/2 − dz² is −0.01, with z along the axis of Vzz; Ru2's d orbitals hold 7.22 electrons, and dxy + dx²−y² − (dxz + dyz)/2 − dz² is +0.01, with z along the axis of Vzz. These counts move charge from anions to cations, so they compare only between sites with like neighbours, and to about 0.03 electron. A positive imbalance makes Vzz more positive, but uneven p orbitals, which aren't counted, often outweigh it.", "The remaining notes are on the crystal's structure and ground state.", "The magnetic order is undecided, since the lowest states are too close to rank with confidence. Only some starts reach its moments, and DFT often gives such a metal moments that the real one lacks, so this one's may not be real.", "The moments vanish in a run with spin–orbit coupling, so the magnetic order that is given may exist only without it."]}, "run_times": {"this_property": ["r²SCAN single point with electric field gradients (24 atoms, 630 k-points, spin-polarised): 4.9 min on 32 vCPUs (Intel Xeon).", "r²SCAN single point with electric field gradients (24 atoms, 324 k-points, spin-polarised): 6.6 min on 16 vCPUs (Intel Xeon).", "r²SCAN single point (24 atoms, 312 k-points, spin-polarised): 5.7 min on 16 vCPUs (Intel Xeon).", "Together these used 5.9 vCPU-hours."]}}